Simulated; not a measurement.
{"formula": "Cs4PbBr6", "space_group": "R-3c", "property": "the band gap in the modified Becke–Johnson potential, a semilocal stand-in for a hybrid", "method": {"name": "the mBJ potential, starting from the crystal as relaxed in r²SCAN+rVV10", "program": "VASP 6.6.1", "run_in": "mBJ", "in_general": "Tran and Blaha's potential (2009) is made for gaps. It is self-consistent on the ground state's structure and magnetic order, without spin–orbit coupling. In our tests against measured gaps, it erred by 0.2 eV without bias for 29 common s–p semiconductors, where r²SCAN was 0.55 too low. mBJ averaged 0.7 too low for wide-gap insulators, 0.4 for empty d shells and 1.3 for copper(I). Open d shells can be far off. VASP gives the potential and its levels, and our own scripts find the band edges.", "caveats": ["The authors of mBJ fitted its two parameters to the measured band gaps of 23 solids, and this crystal may have been among them."]}, "structure": {"cell": {"a": 13.597, "c": 17.244}, "sites": [["Cs", "6a", 0, 0, 0.25], ["Cs", "18e", 0.3769, 0, 0.25], ["Pb", "6b", 0, 0, 0], ["Br", "36f", 0.0297, 0.1948, 0.398]], "relaxed_in": "r²SCAN+rVV10", "starting_structure": "a measured one from the Crystallography Open Database"}, "values": {"band_gap_in_mBJ_in_eV": 4.88, "excess_of_the_least_direct_gap_over_the_band_gap_in_mBJ_in_eV": 0.02}, "notes_on_the_results": {"notes": ["Band gap in mBJ, by VASP, on the structure that r²SCAN+rVV10 gave: 4.88 eV, indirect, from a point near k = (0, 0, 1.33) to Γ. The least direct gap is 4.90 eV, at Γ. Here k is in the reciprocal axes of the conventional cell.", "The potential's strength c, which follows from the cell's mean of |∇ρ|/ρ, is 1.34. Becke and Johnson's own potential has c = 1.", "Band gap in r²SCAN+rVV10 itself, by our DFT code in the ground state: 4.20 eV, direct, at Γ."]}, "run_times": {"this_calculation": ["VASP, mBJ ground state and band-edge search (22 atoms, 3×3×3 k-mesh): 70 min on 16 vCPUs (AMD EPYC)."]}}